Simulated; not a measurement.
{"formula": "Ag2NiCrF7", "space_group": "Imma", "property": "effective masses", "method": {"name": "r²SCAN+U without spin–orbit coupling or phonons, as the bare bands' conductivity masses, averaged over each edge's carriers at 300 K", "program": "The DFT code and BoltzTraP2 26.3.1"}, "notes": ["A carrier's mass is the harmonic mean over directions.", "The distance to the next band is the least at one k-point, among the states within 0.1 eV of the edge.", "A density-of-states mass is that of one band with both spins which would hold as many carriers.", "The moments are held in their order, which a real crystal may have lost at 300 K. Another order, even of nearly the same energy, can halve or double a heavy mass.", "Values are capped at 50 mₑ. A heavier mass is only rough, and the interpolation's noise can make it far too light.", "These masses can depend strongly on the U, and with the same U two codes differed by a quarter in one of our tests. Real carriers in such a crystal may hop as small polarons, which are left out.", "The remaining notes are on the crystal's structure and ground state.", "In our tests on five chlorides and bromides, the gap in r²SCAN with a U was up to 1.5 eV too narrow. We have tested no fluoride, whose gap may be several eV too narrow.", "r²SCAN+U can choose the wrong magnetic order, or give one to a crystal that really has none."], "caution": "Some of these results are doubtful; see the notes after them.", "structure": {"cell": {"a": 7.351, "b": 10.281, "c": 7.584}, "sites": [["Ag", "4a", 0, 0, 0], ["Ag", "4c", 0.25, 0.25, 0.25], ["Ni", "4b", 0, 0, 0.5], ["Cr", "4d", 0.25, 0.25, 0.75], ["F", "4e", 0, 0.25, 0.8305], ["F", "8h", 0, 0.0961, 0.274], ["F", "16j", 0.2011, 0.1207, 0.5778]], "relaxed_in": "r²SCAN+U (U = 2.4 eV on Ni and 1 eV on Cr)", "starting_structure": "a calculated one from the Materials Project"}, "values": {"electron_mass_mₑ": 2.4, "electron_masses_by_direction_mₑ": {"along a": 0.82, "along b": 30, "along c": "over 50"}, "electron_density_of_states_mass_mₑ": 3.6, "effective_density_of_conduction_states_at_300_K_per_cm3": 1.7e+20, "conduction_bottom_at": "Γ", "distance_to_the_next_conduction_band_of_its_spin_eV": 0.24, "distance_to_the_conduction_bottom_of_the_other_spin_eV": 0.24, "hole_mass_mₑ": 7.9, "hole_masses_by_direction_mₑ": {"along a": 5.4, "along b": 8.9, "along c": 12}, "hole_density_of_states_mass_mₑ": 5.2, "effective_density_of_valence_states_at_300_K_per_cm3": 3e+20, "valence_top_at": "Γ", "distance_to_the_next_valence_band_of_its_spin_eV": 0.0, "distance_to_the_valence_top_of_the_other_spin_eV": 0.04}, "ground_state": {"method": "r²SCAN+U", "program": "dft", "energy_above_hull_meV_per_atom": 9, "magnetic_order": "ferrimagnetic", "kind_of_order_is_decided_in_this_method": false}, "notes_on_the_results": {"notes": ["Electrons, whose edge lies at Γ: 0.82 mₑ along a, 30.3 along b and 57 along c, with a harmonic mean of 2.36. Their density-of-states mass, that of one band with both spins which would hold as many carriers as all their valleys do, is 3.62 mₑ. At the edge's own wavevector, the next band of its spin lies 0.24 eV higher. Among the states within 0.1 eV of the edge, that vertical distance is no smaller. The other spin's edge lies about 0.24 eV higher.", "The gap of these bands, 1.95 eV, is well under HSE06's, 3.52, but HSE06 can overstate the gaps of such compounds, so either may be the nearer.", "The remaining notes are on the crystal's structure and ground state.", "The magnetic order is undecided, since the lowest states are too close to rank with confidence.", "The gap depends on the order: in r²SCAN+U and on the same k-points, another state, with opposed spins and no net moment, has a gap that is 0.21 eV wider."], "on_the_method": {"known_error": "We have no test on magnets or on bands as narrow as its holes', whose masses depend strongly on the functional and the U, and whose real carriers often hop as small polarons."}}, "run_times": {"this_property": ["r²SCAN+U single point with band energies, 5 runs (22 atoms, 144 k-points, spin-polarised): from 30 s (bands at 38 k-points) to 88 s (bands at 320 k-points) on 16 vCPUs (AMD EPYC), summing to 5.8 min.", "BoltzTraP2, band interpolation and Boltzmann transport (22 atoms, 11 bands, 498 irreducible k-points): 6 s on 4 vCPUs (AMD EPYC).", "Together these used 94 vCPU-minutes."]}}